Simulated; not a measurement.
{"formula": "Sr3HfRuO7", "space_group": "I4mm", "property": "plasma frequency and Fermi velocity", "method": {"name": "r²SCAN", "program": "The DFT code and BoltzTraP2 26.3.1", "known_error": "In our tests on 28 metals, its plasma frequencies missed the measured ones by 13% in the median and were mostly too high, most of all in the magnets Fe and FeSn, at 1.7 and 2.6 times the measured."}, "notes": ["BoltzTraP2 interpolated the bands from 554 irreducible k-points. The sums over the Fermi surface are at 300 K, without spin–orbit coupling. The plasma frequency is Drude's, unscreened. All electrons are taken to have one mean free path λ, which isn't calculated. Correlations that make electrons heavier are left out.", "These are the figures of the magnetic order that is given, and can change much with that order.", "The remaining notes are on the crystal's structure and ground state.", "Without a U, r²SCAN can turn an insulating oxide or halide with moments into a metal.", "The magnetic orders were compared without spin–orbit coupling, which is strong on Ru, and can change which is lowest.", "r²SCAN can give a metal moments that are too large, or that the real one lacks, and can choose the wrong order."], "caution": "Some of these results are doubtful; see the notes after them.", "structure": {"cell": {"a": 4.024, "c": 20.653}, "sites": [["Sr", "2a", 0, 0, 0], ["Sr", "2a", 0, 0, 0.1782], ["Sr", "2a", 0, 0, 0.3708], ["Hf", "2a", 0, 0, 0.7814], ["Ru", "2a", 0, 0, 0.5836], ["O", "2a", 0, 0, 0.4873], ["O", "2a", 0, 0, 0.6801], ["O", "2a", 0, 0, 0.8821], ["O", "4b", 0, 0.5, 0.0855], ["O", "4b", 0, 0.5, 0.28]], "relaxed_in": "r²SCAN", "starting_structure": "a calculated one, made by putting other elements into a structure from the Materials Project or the Crystallography Open Database and relaxing it with the learned potential PET-OMat"}, "values": {"plasma_frequency_eV": 1.86, "rms_fermi_velocity_1e5_m_per_s": 2.94, "resistivity_times_mean_free_path_1e-16_ohm_m2": 47.6, "lowest_plasma_frequency_eV": 0.16, "highest_plasma_frequency_eV": 2.27, "resistivity_times_mean_free_path_along_best_axis_1e-16_ohm_m2": 31.9, "resistivity_times_mean_free_path_along_worst_axis_1e-16_ohm_m2": null, "spin_polarisation_of_current_percent": -54}, "ground_state": {"method": "r²SCAN", "program": "dft", "energy_above_hull_meV_per_atom": 44, "magnetic_order": "ferromagnetic", "kind_of_order_is_decided_in_this_method": false}, "notes_on_the_results": {"notes": ["The plasma frequency is 2.27 eV in the ab plane and 0.16 along c, with a root mean square of 1.86.", "The resistivity times λ is 31.9 × 10⁻¹⁶ Ω m² in the ab plane and 2600 along c, with a harmonic mean of 47.6. A product of over 999 isn't given as a value, since it is only rough, and the k-mesh's noise can make it far too low.", "The mean plasma frequency is 0.89 eV for the majority spin and 1.63 eV for the minority spin, which add in squares. In these sums the two spins have 0.01 and 0.20 states per eV and atom, with root-mean-square velocities of 6.98 and 2.64 × 10⁵ m/s. With one relaxation time, the current's spin polarisation is 54%, in favour of the minority spin.", "A plasma frequency under 0.2 eV may be mostly the k-mesh's noise.", "The remaining notes are on the crystal's structure and ground state.", "The magnetic order is undecided, since the lowest states are too close to rank with confidence."]}, "run_times": {"this_property": ["r²SCAN single point with band energies, 5 runs (12 atoms, 560 k-points, spin-polarised): from 73 s (bands at 229 k-points) to 1.9 min (bands at 554 k-points) on 16 vCPUs (AMD EPYC), summing to 7.5 min.", "BoltzTraP2, band interpolation and Boltzmann transport, 3 runs (12 atoms, 5 bands): from 3 s (93 irreducible k-points) to 5 s (554 irreducible k-points) on 4 vCPUs (AMD EPYC), summing to 11 s.", "Together these used 2.0 vCPU-hours."]}}